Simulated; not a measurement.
{"material": "amorphous Hf₀.₇Ge₀.₃O₁.₄₅N₀.₃₆ on 4H-SiC", "family": "amorphous insulators on GaN and silicon carbide", "design": {"channel": "4H-SiC", "host": "Hf", "guest": "Ge", "share": 0.3, "nitrogen": 0.2}, "what": "one cell of amorphous Hf₀.₇Ge₀.₃O₁.₄₅N₀.₃₆", "formula": "Hf26Ge11N14O53", "method": "Quenched from the melt with the learned potential PET-MAD, which also gave the vibrations, and relaxed with its cell in r²SCAN (our DFT code). The gap with vibrations is from one snapshot, so its difference from the gap at rest is noisy. A gap is at Γ. It passes over one filled level for every 20 anions, and up to as many empty ones that are spread over fewer than ten atoms. The optical permittivity is from r²SCAN in VASP.", "check_against_measurements": {"summary": "Barriers for holes were compared with 18 photoemission values from three groups, mostly of simple oxides on GaN. A change of insulator within one group's values was 0.63 eV off, against 1.03 eV for predicting no change, but among the metal oxides alone it was hardly better than predicting no change. Barriers for electrons failed the same check (1.6 eV off, no better than no change), and oxynitrides, the interface's own dipole and the other properties are unchecked.", "properties": {"barrier for holes": {"bar": "missed, with an error in a change of 0.63 eV, where 0.5 was allowed and predicting no change gives 1.03", "least_change_taken_as_resolved": "0.65 eV"}}, "failed": {"barrier for electrons": "an error in a change of 1.63 eV, against a bar of 0.50 and 1.60 for predicting no change"}}, "known_limit": "Against 12 measured cases on GaN and SiC, ten of this method's conduction edges were within about 0.8 eV, as often high as low. MgO's was about 3 eV too low, and that of an oxide of Al and Ti 1.5 eV too high. So a change in the barrier for electrons between insulators was no better than predicting none.", "caveats": ["By our own rule, a cell is partly crystallised if its cations' strongest Bragg peak is over half a perfect crystal's. Glassy ones have 0.15 to 0.4 of it, and some lie between.", "The hybrid's gaps of these glasses can miss those of real films by about 2 eV either way. Silica's is 9.9 eV against a measured 8.9 (Afanas'ev and Stesmans, 2000), and MgO's barriers on GaN are 2.3 eV for holes and 0.1 for electrons, against a measured 1.2 and 2.8 (Supardan and colleagues, 2019)."], "quench_ps": 14.4, "partly_crystallised": false, "density_g_cm3": 7.651, "optical_permittivity_zz": 4.172, "gap_ev": {"r2scan": 3.527, "hse06": 4.43, "dielectric_dependent_pbe0": 5.085, "dielectric_dependent_pbe0_with_vibrations": 4.931}, "cations": {"Ge": {"anions_around": 4.0, "median_bond_angstrom": 1.8}, "Hf": {"anions_around": 6.154, "median_bond_angstrom": 2.123}}, "largest_force_left_ev_angstrom": 0.036, "structure_from_learned_potential": {"lattice_angstrom": [[11.209, 0.0, 0.0], [0.0, 11.209, 0.0], [0.0, 0.0, 11.209]], "sites_fractional": [["Ge", 0.5639, 0.2976, 0.3108], ["O", 0.7548, 0.6903, 0.7551], ["O", 0.8905, 0.8096, 0.2626], ["Ge", 0.8803, 0.3489, 0.5137], ["O", 0.0041, 0.08, 0.5458], ["N", 0.8787, 0.5576, 0.3237], ["O", 0.6561, 0.0234, 0.9442], ["Hf", 0.3448, 0.9099, 0.5099], ["O", 0.6413, 0.1615, 0.2886], ["O", 0.23, 0.0229, 0.2083], ["O", 0.7724, 0.5077, 0.0781], ["O", 0.9832, 0.8329, 0.7296], ["O", 0.9116, 0.701, 0.0265], ["N", 0.9974, 0.181, 0.9789], ["Hf", 0.8111, 0.0882, 0.9927], ["Ge", 0.0562, 0.2315, 0.1224], ["Hf", 0.8059, 0.59, 0.9178], ["O", 0.0268, 0.3858, 0.5232], ["Ge", 0.2106, 0.3204, 0.7913], ["Hf", 0.4949, 0.0663, 0.9028], ["O", 0.2084, 0.2479, 0.4383], ["Ge", 0.0947, 0.5726, 0.7686], ["Hf", 0.6402, 0.3637, 0.8547], ["O", 0.9555, 0.6248, 0.8147], ["N", 0.1379, 0.9439, 0.9141], ["O", 0.0759, 0.4152, 0.8186], ["O", 0.2036, 0.556, 0.1151], ["Hf", 0.3045, 0.5879, 0.9634], ["O", 0.8391, 0.2954, 0.3713], ["O", 0.39, 0.0953, 0.0501], ["O", 0.4272, 0.2578, 0.2428], ["O", 0.422, 0.4673, 0.0545], ["Hf", 0.2867, 0.1486, 0.3145], ["Hf", 0.5911, 0.5555, 0.1073], ["O", 0.2523, 0.9833, 0.6624], ["Hf", 0.2692, 0.95, 0.0589], ["N", 0.6108, 0.5332, 0.9169], ["N", 0.0093, 0.3871, 0.1584], ["Hf", 0.8421, 0.0671, 0.6092], ["Ge", 0.7903, 0.5886, 0.4545], ["O", 0.3036, 0.4807, 0.8207], ["Ge", 0.062, 0.0808, 0.8655], ["Hf", 0.2645, 0.6775, 0.2576], ["Hf", 0.0058, 0.7969, 0.9015], ["Hf", 0.3833, 0.2852, 0.0579], ["O", 0.5464, 0.8808, 0.7719], ["Hf", 0.5433, 0.7393, 0.3323], ["N", 0.1065, 0.1916, 0.755], ["O", 0.8178, 0.4328, 0.8263], ["Hf", 0.2078, 0.4288, 0.5074], ["Hf", 0.7943, 0.8187, 0.1147], ["Hf", 0.8413, 0.1254, 0.2738], ["Hf", 0.5833, 0.7047, 0.8291], ["O", 0.1099, 0.7183, 0.3326], ["O", 0.3253, 0.7745, 0.635], ["O", 0.8886, 0.9182, 0.9771], ["O", 0.5314, 0.608, 0.6845], ["N", 0.5506, 0.3202, 0.4638], ["N", 0.8912, 0.6996, 0.5128], ["O", 0.2246, 0.0173, 0.4386], ["O", 0.0122, 0.1317, 0.2362], ["O", 0.5341, 0.8797, 0.5179], ["N", 0.7729, 0.9007, 0.6352], ["O", 0.2681, 0.2773, 0.9269], ["N", 0.2146, 0.273, 0.1678], ["O", 0.6819, 0.7358, 0.9832], ["O", 0.6662, 0.6965, 0.2057], ["Hf", 0.8371, 0.4092, 0.2107], ["N", 0.1717, 0.692, 0.8617], ["O", 0.3594, 0.7847, 0.3761], ["Hf", 0.4981, 0.2048, 0.6038], ["O", 0.8521, 0.2561, 0.6391], ["O", 0.8109, 0.2377, 0.1334], ["O", 0.4348, 0.0898, 0.4527], ["O", 0.6291, 0.4143, 0.2256], ["O", 0.4484, 0.6311, 0.2234], ["O", 0.5631, 0.3547, 0.695], ["O", 0.2717, 0.3013, 0.6433], ["O", 0.7648, 0.2328, 0.8863], ["O", 0.5293, 0.2547, 0.9499], ["O", 0.2784, 0.7782, 0.1079], ["O", 0.4377, 0.1263, 0.7488], ["Ge", 0.858, 0.7698, 0.6568], ["Hf", 0.3433, 0.5994, 0.6772], ["O", 0.9079, 0.0807, 0.7964], ["N", 0.3798, 0.5057, 0.5286], ["O", 0.4024, 0.7007, 0.8637], ["N", 0.6376, 0.0897, 0.6002], ["Hf", 0.5554, 0.4808, 0.5527], ["O", 0.212, 0.4957, 0.3321], ["Hf", 0.924, 0.2837, 0.8118], ["Ge", 0.1591, 0.4267, 0.1997], ["Hf", 0.1648, 0.1292, 0.5796], ["Ge", 0.9579, 0.703, 0.3522], ["N", 0.1642, 0.5605, 0.6282], ["O", 0.3777, 0.9233, 0.9123], ["O", 0.7846, 0.0008, 0.1567], ["O", 0.5786, 0.9045, 0.2884], ["Ge", 0.6196, 0.9329, 0.6474], ["O", 0.7924, 0.0402, 0.4264], ["O", 0.6322, 0.6206, 0.4463], ["Hf", 0.2711, 0.8505, 0.7932], ["Hf", 0.6106, 0.0296, 0.4056], ["O", 0.7691, 0.4609, 0.5468]]}, "structure_after_r2scan": {"lattice_angstrom": [[11.388, -0.106, -0.163], [-0.106, 11.132, -0.064], [-0.163, -0.064, 11.104]], "sites_fractional": [["Ge", 0.5637, 0.3026, 0.3055], ["O", 0.7663, 0.6878, 0.7669], ["O", 0.8952, 0.8082, 0.2791], ["Ge", 0.881, 0.3485, 0.5188], ["O", 0.9829, 0.0895, 0.5165], ["N", 0.8795, 0.5522, 0.3338], ["O", 0.6521, 0.0211, 0.9489], ["Hf", 0.3386, 0.9249, 0.5034], ["O", 0.6425, 0.1669, 0.289], ["O", 0.2285, 0.0291, 0.19], ["O", 0.7746, 0.5122, 0.0858], ["O", 0.9887, 0.8315, 0.7406], ["O", 0.9263, 0.7, 0.044], ["N", 0.9921, 0.1808, 0.975], ["Hf", 0.8075, 0.0833, 0.9977], ["Ge", 0.0535, 0.23, 0.1209], ["Hf", 0.8188, 0.5848, 0.9254], ["O", 0.0309, 0.3605, 0.5362], ["Ge", 0.1964, 0.3041, 0.7824], ["Hf", 0.4937, 0.0515, 0.8893], ["O", 0.2062, 0.2583, 0.4224], ["Ge", 0.1077, 0.5737, 0.776], ["Hf", 0.6447, 0.3563, 0.8531], ["O", 0.9741, 0.621, 0.8358], ["N", 0.1327, 0.9518, 0.9177], ["O", 0.0862, 0.4139, 0.8206], ["O", 0.2065, 0.5552, 0.1109], ["Hf", 0.3211, 0.6082, 0.9811], ["O", 0.8385, 0.2933, 0.3744], ["O", 0.3937, 0.0861, 0.0333], ["O", 0.4298, 0.2512, 0.2319], ["O", 0.4289, 0.4621, 0.0558], ["Hf", 0.2841, 0.1564, 0.3018], ["Hf", 0.59, 0.5676, 0.0958], ["O", 0.2221, 0.9944, 0.6409], ["Hf", 0.2739, 0.9463, 0.049], ["N", 0.6287, 0.5254, 0.9106], ["N", 0.0071, 0.3858, 0.1587], ["Hf", 0.8337, 0.0643, 0.6022], ["Ge", 0.7876, 0.587, 0.4592], ["O", 0.327, 0.5192, 0.8269], ["Ge", 0.0483, 0.0774, 0.8622], ["Hf", 0.2599, 0.6789, 0.2631], ["Hf", 0.0115, 0.7957, 0.9182], ["Hf", 0.3895, 0.2841, 0.0454], ["O", 0.5557, 0.8781, 0.7752], ["Hf", 0.5373, 0.7413, 0.3359], ["N", 0.092, 0.1827, 0.7455], ["O", 0.8265, 0.4293, 0.8279], ["Hf", 0.2056, 0.4334, 0.5048], ["Hf", 0.8044, 0.8136, 0.126], ["Hf", 0.8469, 0.1217, 0.283], ["Hf", 0.5931, 0.7033, 0.843], ["O", 0.1103, 0.7169, 0.344], ["O", 0.3271, 0.7937, 0.6363], ["O", 0.8921, 0.9159, 0.9827], ["O", 0.5227, 0.6205, 0.6933], ["N", 0.543, 0.3273, 0.4597], ["N", 0.8931, 0.6954, 0.5235], ["O", 0.2188, 0.0291, 0.4238], ["O", 0.0133, 0.1314, 0.2374], ["O", 0.5317, 0.876, 0.5113], ["N", 0.7717, 0.8945, 0.6358], ["O", 0.2797, 0.2786, 0.9082], ["N", 0.2137, 0.2755, 0.1549], ["O", 0.7056, 0.7267, 0.9904], ["O", 0.6609, 0.7041, 0.2127], ["Hf", 0.8361, 0.4064, 0.2114], ["N", 0.19, 0.7034, 0.8572], ["O", 0.3503, 0.7952, 0.3772], ["Hf", 0.5029, 0.2014, 0.5972], ["O", 0.8428, 0.2524, 0.6396], ["O", 0.813, 0.2292, 0.1372], ["O", 0.4324, 0.0898, 0.4469], ["O", 0.6317, 0.4169, 0.2218], ["O", 0.4373, 0.6311, 0.2353], ["O", 0.5625, 0.354, 0.6926], ["O", 0.2585, 0.3028, 0.638], ["O", 0.7665, 0.2269, 0.8868], ["O", 0.5295, 0.2476, 0.9386], ["O", 0.2714, 0.7755, 0.107], ["O", 0.435, 0.1116, 0.7314], ["Ge", 0.8604, 0.7693, 0.6656], ["Hf", 0.339, 0.6146, 0.6733], ["O", 0.9, 0.0728, 0.7902], ["N", 0.3753, 0.5114, 0.5296], ["O", 0.4766, 0.6909, 0.9809], ["N", 0.6384, 0.0856, 0.5969], ["Hf", 0.5475, 0.4856, 0.5573], ["O", 0.2077, 0.4985, 0.3296], ["Hf", 0.9195, 0.281, 0.8121], ["Ge", 0.1584, 0.4274, 0.1917], ["Hf", 0.1424, 0.141, 0.5553], ["Ge", 0.9614, 0.6984, 0.3662], ["N", 0.162, 0.5638, 0.6276], ["O", 0.3633, 0.9108, 0.8857], ["O", 0.7861, 0.9951, 0.1629], ["O", 0.555, 0.9064, 0.2771], ["Ge", 0.6202, 0.9254, 0.6428], ["O", 0.7786, 0.0248, 0.4202], ["O", 0.6325, 0.6205, 0.4534], ["Hf", 0.2348, 0.8704, 0.7722], ["Hf", 0.6028, 0.0293, 0.3929], ["O", 0.7732, 0.459, 0.552]]}, "run_times": ["r²SCAN and HSE06 on the channel's crystal in our DFT code (8 atoms): 8 s on 16 vCPUs (Intel Xeon).", "melt, quench and vibrations of the glass with PET-MAD, 6 runs (104 atoms): 979 to 2,378 s each on 4 vCPUs (AMD EPYC, Intel Xeon).", "r²SCAN relaxation of the glass in our DFT code, 6 runs (104 atoms): 455 to 1,725 s each on 16 vCPUs (Intel Xeon).", "levels of the glass in our DFT code, once with HSE06 and twice with dielectric-dependent PBE0, 6 runs (104 atoms): 422 to 875 s each on 16 vCPUs (AMD EPYC, Intel Xeon).", "melt and quench of the insulator on the channel with PET-MAD, 10 runs (283 atoms): 790 to 2,731 s each on 16 vCPUs (AMD EPYC, Intel Xeon).", "r²SCAN relaxation of the stack in our DFT code, 10 runs (379 atoms): 293 to 1,492 s each on 16 vCPUs (Intel Xeon)."]}